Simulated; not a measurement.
{"formula": "SnV4O12", "space_group": "C2", "property": "Mössbauer parameters", "of": {"nucleus": "119Sn"}, "method": {"name": "r²SCAN", "program": "dft", "known_error": "In our tests its isomer shifts missed 27 measured ones by 0.12 mm/s on average, and its splittings were typically a quarter off, and too large for tin(II)."}, "notes": ["The parameters are for atoms at rest. Velocities are for the γ ray of 23.87 keV. The splitting has the sign of eQVzz, for the excited level's tabulated quadrupole moment Q of −132 mb (Stone, IAEA, INDC(NDS)-0833, 2021).", "The isomer shift is against CaSnO₃ or SnO₂, from the density at the nucleus by a straight line that is fitted to the measured shifts of 27 sites. How well it ranks similar crystals hasn't been tested.", "Spin–orbit coupling is left out, which can move the gradients at and beside Sn. In our tests it moved some heavy elements' by next to nothing, and Bi's in Bi₂Se₃ by over half.", "The remaining notes are on the crystal's structure and ground state.", "In our tests on thirteen oxides of pentavalent V, the gap in r²SCAN was from 13% narrower than the measured one to 30% wider, and more often wider."], "structure": {"cell": {"a": 10.218, "b": 8.895, "c": 5.867, "beta": 110}, "sites": [["Sn", "2a", 0, -0.007, 0], ["V", "4c", 0.1966, 0.3288, 0.9781], ["V", "4c", 0.2091, 0.5085, 0.4951], ["O", "4c", 0.1162, -0.0001, 0.3557], ["O", "4c", 0.1298, 0.8295, 0.9466], ["O", "4c", 0.1349, 0.4263, 0.7041], ["O", "4c", 0.1332, 0.152, 0.9424], ["O", "4c", 0.1496, 0.4216, 0.1979], ["O", "4c", 0.1668, 0.6806, 0.4634]], "relaxed_in": "r²SCAN", "starting_structure": "a calculated one from the Materials Project"}, "values": {"sites": {"Sn": {"isomer_shift_mm_per_s": -0.03, "quadrupole_splitting_mm_per_s": 0.55, "Vzz_1e21_V_per_m2": -6.61, "asymmetry": 0.1, "Vzz_axis": "at 14° to its shortest bond (to O)"}}}, "ground_state": {"method": "r²SCAN", "program": "dft", "energy_above_hull_meV_per_atom": 37, "magnetic_order": "none"}, "notes_on_the_results": {"notes": ["By Löwdin's projections, Sn's valence shell holds 0.78 s and 1.40 p electrons, of which the p orbital along the axis of Vzz holds 0.47 electrons, and the two across it 0.46 each on average. These counts move charge from anions to cations, so they compare only between sites with like neighbours, and to about 0.03 electron. In our tests an imbalance of under 0.2 electron followed the gradient poorly. In a few test crystals an s electron was worth about +3.6 mm/s of shift, and a p electron −0.4."]}, "run_times": {"this_property": ["r²SCAN single point with electric field gradients (17 atoms, 168 k-points): 8 s on 16 vCPUs (AMD EPYC).", "r²SCAN single point (17 atoms, 168 k-points): 15 s on 16 vCPUs (AMD EPYC).", "Together these used 6.1 vCPU-minutes."]}}